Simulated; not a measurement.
{"formula": "Zr2Ru3Sb2", "space_group": "R3m", "property": "relaxed structure and formation energy", "method": {"name": "r²SCAN", "program": "dft", "known_error": "On compounds other than oxides and halides in our tests, it missed measured formation enthalpies by 0.06 eV per atom and volumes by 1.6% on average. Its competing phases and elements may have used one too. Put on one zero, their energies agreed within 0.13 meV per atom in nine of ten, but about one magnetic run in fifty ended in another state."}, "notes": ["A learned potential took the relaxation's first steps, and DFT finished it. No distortion of lower symmetry was looked for, except any that an order of spins or orbitals brings, so the crystal may be unstable against one.", "The values with spin–orbit coupling rest on a further run, with no atom moved. All the others leave it out.", "The hull is built from a list of measured and predicted phases of these elements, in the same method. Most of those were relaxed by a learned potential and then loosely by DFT, which in a few left the potential's cell as it was.", "In our tests the cohesive energies of 22 transition metals missed by 0.4 eV per atom on average, and a compound carries its elements' errors in proportion.", "A label such as Zr1 counts that element's sites, in the structure's order.", "The formation energy is relative to ω-Zr (lower in r²SCAN than its usual form), hcp Ru and rhombohedral Sb.", "Our list of phases has no other structure of this formula, so none was compared."], "caution": "Some of these results are doubtful; see the notes after them.", "values": {"formation_energy_eV_per_atom": -0.698, "energy_above_hull_meV_per_atom": 0, "cohesive_energy_eV_per_atom": 5.75, "band_gap_eV": 0.78, "gap_is_direct": false, "least_direct_gap_eV": 0.98, "density_g_per_cm3": 9.42, "volume_Å3_per_atom": 18.37, "magnetic_order": "none", "formation_energy_with_spin_orbit_eV_per_atom": -0.694, "band_gap_with_spin_orbit_eV": 0.73, "least_direct_gap_with_spin_orbit_eV": 0.93, "dimensions_of_bonding": 3, "is_polar": true, "nearest_neighbours_Å": {"Ru–Sb": 2.71, "Zr–Ru": 2.71}, "neighbours": {"Zr1": "5 Ru (1 at 2.73, 1 at 2.79 and 3 at 2.81 Å) and 6 Sb (3 at 3.10 and 3 at 3.17 Å)", "Zr2": "7 Ru (3 at 2.71, 1 at 2.77 and 3 at 2.80 Å) and 6 Sb (3 at 3.17 and 3 at 3.30 Å)", "Ru1": "4 Zr (3 at 2.71 and 1 at 2.73 Å), 4 Sb (1 at 2.78 and 3 at 2.80 Å) and 3 Ru at 3.16 Å", "Ru2": "4 Sb (3 at 2.71 and 1 at 2.74 Å), 4 Zr (1 at 2.77 and 3 at 2.81 Å) and 3 Ru at 3.12 Å", "Ru3": "4 Sb (3 at 2.78 and 1 at 2.85 Å), 4 Zr (1 at 2.79 and 3 at 2.80 Å) and 6 Ru (3 at 3.12 and 3 at 3.16 Å)", "Sb1": "7 Ru (3 at 2.71 and 4 at 2.78 Å) and 6 Zr (3 at 3.17 and 3 at 3.30 Å)", "Sb2": "5 Ru (1 at 2.74, 3 at 2.80 and 1 at 2.85 Å) and 6 Zr (3 at 3.10 and 3 at 3.17 Å)"}, "lowest_mixture_of_other_formulas": [{"formula": "ZrRuSb", "space_group": "F-43m", "share_of_atoms": 0.857, "formation_energy_eV_per_atom": -0.664, "structure_is_from": "the Materials Project"}, {"formula": "Ru", "share_of_atoms": 0.143}], "energy_above_that_mixture_meV_per_atom": -129}, "structure": {"cell": {"a": 4.504, "c": 21.958}, "sites": [["Zr", "3a", 0, 0, 0], ["Zr", "3a", 0, 0, 0.4922], ["Ru", "3a", 0, 0, 0.1245], ["Ru", "3a", 0, 0, 0.6185], ["Ru", "3a", 0, 0, 0.8729], ["Sb", "3a", 0, 0, 0.2511], ["Sb", "3a", 0, 0, 0.7433]], "relaxed_in": "r²SCAN", "before_relaxation": {"source": "a calculated one from the Open Quantum Materials Database", "space_group": "R3m", "cell": {"a": 4.53, "c": 22.077}, "sites": [["Zr", "3a", 0, 0, 0], ["Zr", "3a", 0, 0, 0.4918], ["Ru", "3a", 0, 0, 0.1242], ["Ru", "3a", 0, 0, 0.6184], ["Ru", "3a", 0, 0, 0.8726], ["Sb", "3a", 0, 0, 0.2512], ["Sb", "3a", 0, 0, 0.743]]}}, "notes_on_the_results": {"notes": ["The relaxed crystal is itself among the listed phases, one from OQMD.", "No moments survive from a start with parallel spins.", "The band gap is indirect, from Γ to a point near k = (0.21, 0.39, 0.99). The least direct gap lies at Γ. Here k is in the reciprocal axes of the conventional cell.", "Without spin–orbit coupling, a narrow gap in r²SCAN of a compound of Sb, Te, Hg or Tl can be too wide as well as too narrow."]}, "run_times": {"relaxation_and_ground_state": ["The learned potential PET-MAD, first guess at the structure, which DFT may not use (7 atoms): 13 s on 4 vCPUs (AMD EPYC).", "r²SCAN single point, 4 runs (7 atoms): from 9 s (108 k-points) to 14 s (320 k-points) on 4 vCPUs (AMD EPYC), summing to 47 s.", "r²SCAN relaxation (7 atoms, 196 k-points, 6 steps): 18 s on 4 vCPUs (AMD EPYC).", "r²SCAN single point with band energies, 3 runs (7 atoms, 196 k-points): from 12 s (bands at 26 k-points) to 24 s (bands at 99 k-points) on 4 vCPUs (AMD EPYC), summing to 49 s.", "r²SCAN+SOC single point with band energies (7 atoms, 108 k-points, bands at 10 k-points): 30 s on 4 vCPUs (AMD EPYC).", "Together these used 10 vCPU-minutes."]}}